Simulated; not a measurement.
{"conductor": "Rh (fcc)", "space_group": "Fm-3m (225)", "shape": "a free-standing (111) film", "atoms_in_the_bare_cut's_repeat": "Rh14", "cover_on_the_upper_face": "H", "nominal_thickness_nm_at_r²SCAN's_lattice": 3.08, "series": ["The (111) films of Rh (fcc), with H on the upper face", "Covers on the 3.08 nm (111) film of Rh (fcc)"], "about": "The ballistic conductance counts the channels that are open along the current, with the atoms at rest. It's the most that this perfect periodic structure could pass, with ideal contacts, and isn't a resistivity: a real line conducts far less once it's longer than a mean free path, and roughness can scatter its surface's states most.", "method": "Plane-wave PAW DFT in VASP, in r²SCAN, PBEsol and RPBE, at 450 eV, with the datasets H and Rh_pv, about 13 Å of vacuum and no dipole correction. The structure is r²SCAN's, and in PBEsol and RPBE it's scaled evenly to that method's own bulk volume, without being relaxed again. The self-consistent run, which gives the work function, has a Gaussian smearing of 0.06 eV, and k-points that span 60 Å or more. In its fixed potential we took the bands and their slopes at 170 k-points in r²SCAN. Our own script then continued each level linearly across its cell of that mesh, found the chemical potential at 300 K, and averaged the number of open channels over the electrons' energies. The bulk's values are calculated likewise, along the same direction. The nominal thickness is that of a layer that holds the conductor's atoms at the bulk's mean volume for an atom. The adsorption energy is over the bare film and half of a molecule of H2, at 0 K and with no zero-point energy, so a negative one binds. 1 fΩ m² is 10⁻¹⁵ Ω m², and one quantum is 77.5 µS.", "structure_found_by": "It's a flat cut through the crystal. It keeps r²SCAN's bulk lattice along its plane, in the shortest repeat. PBEsol relaxed all its atoms, both as cut and from a shaken start with no symmetry. The shaken one ended no lower, to within 6 meV, so r²SCAN then relaxed the other. Longer repeats and other packings weren't searched, so it needn't be the lowest form, and a real film might reconstruct or break up. One H atom in each 2 of those repeats was then set on the upper face at 6 places in turn, and the whole film was shaken and relaxed in PBEsol. Those ended up to 0.41 eV apart, and r²SCAN relaxed the lowest, in any symmetry that it nearly had and that cost it no energy. Other coverages, other orders and starts beneath the face weren't tried. The cover has one atom in every 2 repeats of the bare film, or 8.0 per nm². It's perfectly ordered, so it changes the bands but scatters nothing. Its atoms lie 2.7 Å apart, in rows that are 4.7 Å apart and run at 60° to [10-1] and 30° to [1-21]. r²SCAN's relaxation has 0.1 eV of smearing, and k-points that span 40 Å or more. With those it also tried a start with parallel moments and one with mixed signs. The cell is 0.005 eV lower with moments, so it was relaxed again with them, and the other methods start from those. Each method's final run also started from larger moments, whose state is taken, with no further relaxation, if it's over 3 meV lower. Another magnetic order may be lower still. The bare film, with which it's compared, is magnetic.", "tests": "Our sums gave free electrons' exact conductance within 1% in one, two and three dimensions, but they can miscount at a node or a small gap, usually upwards, unless the mesh there is very fine. Several metals' bulk conductances are within about 1% of those that a second code, our DFT code, gave by another method, and CoSi's and CuAl2's within 3%. A finer mesh moved most tested bulks' by at most about 1%. In seven films, of Cu, Ru, Mo, NiAl, MoP, CoSi and NbAs, a cutoff of 600 eV, 5 Å more vacuum, denser k-points or a finer mesh for the bands moved r²SCAN's conductance by at most 1.1%, its excess energy by 0.4% and its work function by 0.03 eV (0.7%). ", "lab_check": "The conductance hasn't been checked against measurements. The work functions missed our check, on 24 clean faces of ten elements, in films of 1.5 nm or more, against Derry, Kern and Worth's recommended values (as arXiv:1902.07811 quotes them). On average r²SCAN's were 0.28 eV (5.9%) off, PBEsol's 0.20 eV (4.2%) and RPBE's 0.41 eV (8.7%), mostly too low, where our mark was 5%. Their changes between faces were 38 to 43% off, against a mark of 35%, though about 89% had the right sign.", "doubts": ["Some of these results are doubtful; see the notes after them."], "results": {"r²SCAN": {"ballistic_conductance_along": {"[10-1]": {"in_quanta_of_2e2_over_h_per_nm_of_width": 66.1, "per_area_of_the_cross_section_per_fOhm_m2": 1.66, "the_bulk's_per_fOhm_m2": 2.31, "over_the_bulk's": 0.72, "over_the_bare_film's": 0.91, "quanta_with_the_chemical_potential_shifted_by_eV": {"-0.2": 68.2, "-0.1": 67.3, "+0.1": 65.9, "+0.2": 65.6}, "percent_in_the_up_spin": 50, "conductivity_over_the_bulk's_if_all_states_had_one_lifetime": 0.533}, "[1-21]": {"in_quanta_of_2e2_over_h_per_nm_of_width": 67.8, "per_area_of_the_cross_section_per_fOhm_m2": 1.71, "the_bulk's_per_fOhm_m2": 2.31, "over_the_bulk's": 0.741, "over_the_bare_film's": 0.953, "quanta_with_the_chemical_potential_shifted_by_eV": {"-0.2": 69.4, "-0.1": 68.7, "+0.1": 67.3, "+0.2": 66.3}, "percent_in_the_up_spin": 50, "conductivity_over_the_bulk's_if_all_states_had_one_lifetime": 0.579}}, "density_of_states_at_the_chemical_potential_per_eV_and_atom_of_the_conductor": 1.31, "the_bulk's_density_of_states": 1.23, "mean_of_the_two_faces'_work_functions_eV": 5.18, "adsorption_energy_eV_per_atom": -0.57, "moments_in_the_atoms'_spheres_muB": {"least": -0.05, "most": 0.33, "sum": 1.41}}, "PBEsol": {"lengths_scaled_by": 0.9935, "ballistic_conductance_along": {"[10-1]": {"in_quanta_of_2e2_over_h_per_nm_of_width": 67.1, "per_area_of_the_cross_section_per_fOhm_m2": 1.7, "the_bulk's_per_fOhm_m2": 2.33, "over_the_bulk's": 0.731, "over_the_bare_film's": 0.913, "quanta_with_the_chemical_potential_shifted_by_eV": {"-0.2": 68.8, "-0.1": 68.2, "+0.1": 66.0, "+0.2": 67.3}, "conductivity_over_the_bulk's_if_all_states_had_one_lifetime": 0.537}, "[1-21]": {"in_quanta_of_2e2_over_h_per_nm_of_width": 68.5, "per_area_of_the_cross_section_per_fOhm_m2": 1.74, "the_bulk's_per_fOhm_m2": 2.32, "over_the_bulk's": 0.748, "over_the_bare_film's": 0.956, "quanta_with_the_chemical_potential_shifted_by_eV": {"-0.2": 70.1, "-0.1": 69.9, "+0.1": 67.3, "+0.2": 68.8}, "conductivity_over_the_bulk's_if_all_states_had_one_lifetime": 0.581}}, "density_of_states_at_the_chemical_potential_per_eV_and_atom_of_the_conductor": 1.34, "the_bulk's_density_of_states": 1.24, "mean_of_the_two_faces'_work_functions_eV": 5.29, "adsorption_energy_eV_per_atom": -0.71, "moments_in_the_atoms'_spheres_muB": "none"}, "RPBE": {"lengths_scaled_by": 1.0128, "ballistic_conductance_along": {"[10-1]": {"in_quanta_of_2e2_over_h_per_nm_of_width": 65.7, "per_area_of_the_cross_section_per_fOhm_m2": 1.63, "the_bulk's_per_fOhm_m2": 2.26, "over_the_bulk's": 0.723, "over_the_bare_film's": 0.915, "quanta_with_the_chemical_potential_shifted_by_eV": {"-0.2": 67.8, "-0.1": 67.2, "+0.1": 65.1, "+0.2": 65.6}, "conductivity_over_the_bulk's_if_all_states_had_one_lifetime": 0.529}, "[1-21]": {"in_quanta_of_2e2_over_h_per_nm_of_width": 66.8, "per_area_of_the_cross_section_per_fOhm_m2": 1.66, "the_bulk's_per_fOhm_m2": 2.26, "over_the_bulk's": 0.736, "over_the_bare_film's": 0.95, "quanta_with_the_chemical_potential_shifted_by_eV": {"-0.2": 69.0, "-0.1": 68.8, "+0.1": 66.2, "+0.2": 66.7}, "conductivity_over_the_bulk's_if_all_states_had_one_lifetime": 0.571}}, "density_of_states_at_the_chemical_potential_per_eV_and_atom_of_the_conductor": 1.49, "the_bulk's_density_of_states": 1.38, "mean_of_the_two_faces'_work_functions_eV": 5.02, "adsorption_energy_eV_per_atom": -0.37, "moments_in_the_atoms'_spheres_muB": "none"}}, "agreement_on_the_conductance_per_area": {"[10-1]": {"range_across_methods_as_percent_of_their_mean": 4, "it_is": "below the bulk's in every method"}, "[1-21]": {"range_across_methods_as_percent_of_their_mean": 5, "it_is": "below the bulk's in every method"}}, "inside_the_film": {"about": "In r²SCAN. The shares of the conductance along [10-1] weigh each state by its projections on the atoms' spheres, which favour d orbitals.", "layers": 14, "spacings_of_the_top_layers_in_the_bulk_and_here_A": [[2.197, 2.186], [2.197, 2.183], [2.197, 2.2]], "the_cover": {"atoms_per_nm2": 8.0, "height_over_the_conductor's_highest_atom_A": 0.95, "bonds_within_1.25_times_its_shortest_A": {"Rh": [1.82, 1.82, 1.87]}, "percent_of_the_conductance": 0.0}, "percent_of_the_conductance_by_layer_from_the_top": [["Rh2", 7.6], ["Rh2", 7.9], ["Rh2", 6.6], ["Rh2", 6.7], ["Rh2", 7.1], ["Rh2", 7.2], ["Rh2", 7.0], ["Rh2", 7.0], ["Rh2", 7.0], ["Rh2", 7.2], ["Rh2", 6.9], ["Rh2", 6.4], ["Rh2", 7.4], ["Rh2", 7.9]], "surface_states": {"about": "States with over three quarters of their weight within 5 Å of the outermost atoms. We haven't tested which of them are topological.", "percent_of_the_conductance": 1, "percent_of_the_atoms_that_lie_there": 38}}, "structure_in_r²SCAN": {"repeat_A": [[4.0353, 2.3298, 0.0], [-1.3451, 2.3298, 0.0]], "currents'_directions": {"[10-1]": [1.0, 0.0, 0.0], "[1-21]": [0.0, -1.0, 0.0]}, "atoms_A": [["Rh", 1.34, 0.79, 7.559], ["Rh", -0.005, 0.013, 9.715], ["Rh", 2.686, 1.567, 11.894], ["Rh", 1.339, 0.789, 14.1], ["Rh", -0.006, 0.013, 16.298], ["Rh", 2.684, 1.566, 18.495], ["Rh", 1.338, 0.788, 20.695], ["Rh", -0.007, 0.012, 22.89], ["Rh", 2.683, 1.565, 25.087], ["Rh", 1.337, 0.788, 27.289], ["Rh", -0.01, 0.01, 29.487], ["Rh", 2.682, 1.565, 31.688], ["Rh", 1.336, 0.788, 33.865], ["Rh", 0.009, 0.021, 36.044], ["Rh", 2.686, 3.12, 7.559], ["Rh", 1.34, 2.343, 9.715], ["Rh", 4.03, 3.896, 11.894], ["Rh", 2.685, 3.119, 14.1], ["Rh", 1.339, 2.342, 16.299], ["Rh", 4.029, 3.895, 18.496], ["Rh", 2.683, 3.118, 20.693], ["Rh", 1.338, 2.342, 22.891], ["Rh", 4.027, 3.894, 25.091], ["Rh", 2.682, 3.118, 27.287], ["Rh", 1.336, 2.341, 29.485], ["Rh", 4.024, 3.893, 31.685], ["Rh", 2.683, 3.118, 33.874], ["Rh", 1.312, 2.327, 36.066], ["H", 2.663, 1.553, 37.014]], "their_moments_muB": [0.28, 0.12, -0.05, -0.04, 0.01, 0.02, 0.0, 0.0, 0.02, 0.01, -0.04, -0.04, 0.12, 0.26, 0.28, 0.12, -0.05, -0.04, 0.02, 0.02, 0.0, 0.0, 0.02, 0.0, -0.04, -0.02, 0.14, 0.19, 0.0]}, "notes_on_the_results": {"doubts": ["It has moments in r²SCAN, unlike the bulk in these runs. r²SCAN tends to overestimate a metal's moments, so they may be too large or spurious.", "The methods differ by over half on the largest moment, which is part of their spread."]}, "run_times": ["r²SCAN relaxation of a bulk crystal, in VASP, 2 runs (1 atoms): 15 to 30 s each on 16 vCPUs (AMD EPYC).", "r²SCAN bands of a bulk crystal, in VASP (1 atoms): 231 s on 16 vCPUs (Intel Xeon).", "PBEsol relaxation of a bulk crystal, in VASP, 2 runs (1 atoms): 5 to 12 s each on 16 vCPUs (AMD EPYC).", "PBEsol bands of a bulk crystal, in VASP (1 atoms): 99 s on 16 vCPUs (AMD EPYC).", "RPBE relaxation of a bulk crystal, in VASP, 2 runs (1 atoms): 14 to 16 s each on 16 vCPUs (AMD EPYC).", "RPBE bands of a bulk crystal, in VASP (1 atoms): 103 s on 16 vCPUs (AMD EPYC).", "PBEsol relaxation of a film, in VASP, 2 runs (14 atoms): 430 to 1,742 s each on 16 vCPUs (AMD EPYC).", "r²SCAN relaxation of a film, in VASP, 2 runs (14 atoms): 1,617 to 3,522 s each on 16 vCPUs (AMD EPYC, Intel Xeon).", "r²SCAN single point of a film, in VASP, 5 runs (14 atoms): 2,394 to 17,354 s each on 16 vCPUs (AMD EPYC, Intel Xeon).", "r²SCAN bands of a film, in VASP (14 atoms): 7,528 s on 16 vCPUs (Intel Xeon).", "r²SCAN single point of a bulk crystal, in VASP (1 atoms): 71 s on 16 vCPUs (Intel Xeon).", "PBEsol bands of a film, in VASP (14 atoms): 1,290 s on 16 vCPUs (Intel Xeon).", "PBEsol single point of a film, in VASP, 3 runs (14 atoms): 817 to 3,085 s each on 16 vCPUs (AMD EPYC, Intel Xeon).", "PBEsol single point of a bulk crystal, in VASP (1 atoms): 22 s on 16 vCPUs (AMD EPYC).", "RPBE bands of a film, in VASP (14 atoms): 1,918 s on 16 vCPUs (AMD EPYC).", "RPBE single point of a film, in VASP, 3 runs (14 atoms): 789 to 3,097 s each on 16 vCPUs (AMD EPYC, Intel Xeon).", "RPBE single point of a bulk crystal, in VASP (1 atoms): 17 s on 16 vCPUs (AMD EPYC).", "PBEsol relaxation of a film, in VASP, 7 runs (29 atoms): 545 to 6,974 s each on 32 vCPUs (AMD EPYC, Intel Xeon).", "r²SCAN relaxation of a film, in VASP, 2 runs (29 atoms): 6,067 to 15,700 s each on 32 vCPUs (AMD EPYC, Intel Xeon).", "r²SCAN single point of a film, in VASP, 3 runs (29 atoms): 11,178 to 49,874 s each on 32 vCPUs (AMD EPYC, Intel Xeon).", "r²SCAN bands of a film, in VASP (29 atoms): 47,825 s on 32 vCPUs (AMD EPYC).", "r²SCAN relaxation of a molecule, in VASP, 2 runs (2 atoms): 26 to 31 s each on 16 vCPUs (AMD EPYC).", "r²SCAN single point of a molecule, in VASP (2 atoms): 12 s on 16 vCPUs (AMD EPYC).", "PBEsol bands of a film, in VASP (29 atoms): 6,861 s on 32 vCPUs (Intel Xeon).", "PBEsol single point of a film, in VASP (29 atoms): 3,863 s on 32 vCPUs (Intel Xeon).", "PBEsol relaxation of a molecule, in VASP, 2 runs (2 atoms): 6 to 11 s each on 16 vCPUs (AMD EPYC, Intel Xeon).", "PBEsol single point of a molecule, in VASP (2 atoms): 7 s on 16 vCPUs (AMD EPYC).", "RPBE bands of a film, in VASP (29 atoms): 13,232 s on 32 vCPUs (AMD EPYC).", "RPBE single point of a film, in VASP (29 atoms): 4,074 s on 32 vCPUs (Intel Xeon).", "RPBE relaxation of a molecule, in VASP, 2 runs (2 atoms): 6 to 25 s each on 16 vCPUs (AMD EPYC).", "RPBE single point of a molecule, in VASP (2 atoms): 8 s on 16 vCPUs (AMD EPYC)."]}